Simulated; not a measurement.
{"material": "ScPt₃ on InGaP₂(001)", "family": "metallic compounds on III–V and II–VI semiconductors", "design": {"semiconductor": "InGaP2", "face": "(001)", "contact": "ScPt3"}, "name": "ScPt₃ on InGaP₂(001)", "semiconductor": "InGaP2", "semiconductor_face": "(001)", "contact": "ScPt3", "contact_structure": "relaxed from COD 1523300", "contact_space_group": "Pm-3m", "spin": "none, so any magnetic order is left out", "terminating_element": null, "segregated_element": null, "method": "Periodic cells of alternating semiconductor and contact, each with two interfaces and its own orientation of the contact, which takes the strain. The learned potential PET-MAD chose each cell's endings and arrangement. Our DFT code then relaxed all but the semiconductor's middle in r²SCAN (PAW, 480 eV). A barrier joins r²SCAN's Fermi level to the bulk's HSE06 band edges through the electrostatic potential in that middle, with spin–orbit coupling in the valence edge. It and the interface energy are means of the cell's two interfaces. The interface energy is against the bulk semiconductor and the strained contact, whose strain energy is the learned potential's, at the chemical potentials given, which are in the middle of any range that is left free, and against the pure element for any added atoms. That with no reservoir has each cell at the potentials that favour it least, of those that the two crystals allow with the difference between the two mixed elements held as given. A relaxation has settled once its forces are under 0.12 eV/Å and the next step promises under 0.03 eV, or once they are under 0.35 eV/Å and two steps have gained under 0.03 eV.", "check_against_measurements": {"summary": "This method failed its comparison with measurements on such contacts. Against 47 published barriers of cleanly laid contacts on III–V crystals, nearly all pure metals and two on an antimony-covered face, it was 0.30 eV off (root mean square), and 0.19 eV too low on average. The difference between two contacts on one crystal was 0.22 eV off, which is worse than the 0.17 eV of predicting none, though the difference between two semiconductors under one metal did beat that. These compounds, the ordered alloys and interface energies are unchecked. So these values are this method's, and aren't known to be a real contact's.", "properties": {}}, "notes": ["with one cell, the barrier is that of the arrangement found, and another search could give a different one", "every interface is clean and at 0 K; the search lets the outer 3 to 4 Å of each crystal mix, which for a reactive metal can take up most or all of the contact, as that may be only 11 Å thick", "the search is short and can miss the lowest arrangement, and the barriers have no image lowering or band bending", "the k-mesh is shifted to leave out the zone's centre, so states at a band's very edge aren't sampled; a negative barrier means that the Fermi level lies in the band, and its size is rough", "VASP supplied the band edges' small steps from the k-mesh to the true extrema, and the spin–orbit shift", "the two mixed elements' chemical potentials differ as the energies of formation of InP and GaP do, or as nearly as the contact allows", "InGaP₂ is an ordered crystal, which stands for the alloy with equal parts"], "caution": "Some of these results are doubtful; see the notes after them.", "electron_barrier_eV": 0.42, "hole_barrier_eV": 1.31, "hse06_band_gap_eV": 1.73, "interface_energy_J_per_m2": 0.2, "interface_energy_with_no_reservoir_J_per_m2": 1.13, "values_are": "means over the cells", "cells_without_a_result": 0, "barrier_standard_error_eV": 0.14, "barrier_standard_error_is": "from the 0.14 eV by which such a contact's cells usually scatter", "chemical_potentials_against_the_elements_eV": {"In": -0.35, "Ga": -0.64, "P": -0.35, "Sc": -2.26, "Pt": -0.75}, "cells": [{"contact_face": "(100)", "contact_strains_percent": [0.6, 0.6], "area_angstrom2": 64.1, "formula": "Ga16In16P36Pt40Sc16", "electron_barrier_eV": 0.42, "hole_barrier_eV": 1.31, "interface_energy_J_per_m2": 0.2, "k_mesh": [4, 4, 1], "largest_force_eV_per_angstrom": 0.05, "relaxation_settled": true, "thickest_mixed_layer_angstrom": 0.0, "contact_atoms": 56, "contact_atoms_over_3.6_angstrom_from_the_semiconductors": 32, "structure_from_the_learned_potential": {"lattice_angstrom": [[8.004, 0.0, 0.0], [0.0, 8.004, 0.0], [-2.009, -2.028, 38.173]], "species": ["Pt", "Pt", "Pt", "Pt", "Pt", "Pt", "Pt", "Pt", "Sc", "Sc", "Sc", "Sc", "Pt", "Pt", "Pt", "Pt", "P", "P", "P", "P", "In", "In", "In", "In", "P", "P", "P", "P", "Ga", "Ga", "Ga", "Ga", "P", "P", "P", "P", "In", "In", "In", "In", "P", "P", "P", "P", "Ga", "Ga", "Ga", "Ga", "P", "P", "P", "P", "In", "In", "In", "In", "P", "P", "P", "P", "Ga", "Ga", "Ga", "Ga", "P", "P", "P", "P", "In", "In", "In", "In", "P", "P", "P", "P", "Ga", "Ga", "Ga", "Ga", "P", "P", "P", "P", "Pt", "Pt", "Pt", "Pt", "Sc", "Sc", "Sc", "Sc", "Pt", "Pt", "Pt", "Pt", "Pt", "Pt", "Pt", "Pt", "Sc", "Sc", "Sc", "Sc", "Pt", "Pt", "Pt", "Pt", "Pt", "Pt", "Pt", "Pt", "Pt", "Pt", "Pt", "Pt", "Sc", "Sc", "Sc", "Sc", "Pt", "Pt", "Pt", "Pt"], "cartesian_positions_angstrom": [[0.007, 6.01, -15.111], [4.009, 2.008, -15.111], [0.007, 2.008, -15.11], [4.009, 6.01, -15.11], [6.012, 8.01, -15.075], [6.011, 4.008, -15.075], [2.009, 4.008, -15.075], [2.01, 8.01, -15.075], [6.01, 2.006, -13.272], [2.007, 6.008, -13.272], [6.01, 6.008, -13.272], [2.008, 2.006, -13.272], [0.003, 8.008, -13.008], [8.007, 4.005, -13.008], [4.005, 4.005, -13.008], [4.005, 8.007, -13.008], [2.004, 4.007, -11.53], [6.006, 8.009, -11.53], [2.005, 8.009, -11.53], [6.006, 4.007, -11.53], [2.006, 6.01, -9.873], [6.008, 2.007, -9.873], [2.005, 2.007, -9.873], [6.008, 6.01, -9.873], [0.004, 6.009, -8.333], [0.004, 2.007, -8.333], [4.005, 2.007, -8.333], [4.006, 6.009, -8.333], [0.003, 0.007, -7.015], [0.003, 4.009, -7.015], [4.005, 8.011, -7.015], [4.005, 4.009, -7.015], [6.006, -0.0, -5.728], [6.006, 4.002, -5.728], [2.004, 8.004, -5.728], [2.004, 4.002, -5.728], [6.003, 6.003, -4.164], [6.003, 2.001, -4.164], [2.001, 6.003, -4.164], [2.001, 2.001, -4.164], [8.004, 6.003, -2.616], [0.0, 2.001, -2.616], [4.002, 6.003, -2.616], [4.002, 2.001, -2.616], [0.0, 0.0, -1.308], [0.0, 4.002, -1.308], [4.002, 8.004, -1.308], [4.002, 4.002, -1.308], [6.003, 0.0, 0.0], [6.003, 4.002, 0.0], [2.001, 8.004, 0.0], [2.001, 4.002, 0.0], [6.003, 6.003, 1.549], [6.003, 2.001, 1.549], [2.001, 6.003, 1.549], [2.001, 2.001, 1.549], [8.004, 6.003, 3.098], [0.0, 2.001, 3.098], [4.002, 6.003, 3.098], [4.002, 2.001, 3.098], [0.0, 0.0, 4.406], [0.0, 4.002, 4.406], [4.002, 8.004, 4.406], [4.002, 4.002, 4.406], [6.004, -0.006, 5.72], [6.004, 3.996, 5.72], [2.002, 7.998, 5.72], [2.002, 3.996, 5.72], [1.998, 5.998, 7.254], [6.0, 5.998, 7.254], [1.998, 1.996, 7.254], [6.0, 1.996, 7.254], [8.001, 5.99, 8.82], [3.999, 5.99, 8.819], [3.999, 1.988, 8.82], [8.001, 1.988, 8.82], [8.0, 7.99, 10.1], [3.998, 7.99, 10.1], [8.0, 3.988, 10.1], [3.998, 3.988, 10.1], [5.999, 7.987, 11.52], [1.997, 7.987, 11.521], [1.997, 3.985, 11.52], [5.999, 3.985, 11.52], [5.998, 5.986, 13.011], [1.996, 1.984, 13.011], [1.997, 5.986, 13.011], [5.999, 1.984, 13.011], [8.0, 7.984, 13.287], [8.001, 3.982, 13.287], [3.998, 7.984, 13.287], [3.998, 3.982, 13.287], [1.999, 7.985, 15.087], [1.999, 3.983, 15.087], [6.001, 3.983, 15.087], [6.001, 7.985, 15.087], [4.002, 5.984, 15.12], [-0.0, 1.982, 15.12], [-0.0, 5.984, 15.12], [4.002, 1.982, 15.12], [-0.0, 7.983, 17.132], [-0.0, 3.981, 17.132], [4.002, 7.983, 17.132], [4.002, 3.981, 17.132], [2.0, 1.982, 17.103], [2.0, 5.984, 17.103], [6.002, 1.982, 17.103], [6.002, 5.984, 17.103], [0.0, 1.981, 19.089], [0.0, 5.983, 19.089], [4.002, 1.981, 19.089], [4.002, 5.983, 19.089], [2.001, 7.985, 19.096], [2.001, 3.983, 19.096], [6.003, 7.985, 19.096], [6.003, 3.983, 19.096], [-0.0, 7.982, 21.051], [-0.0, 3.98, 21.051], [4.002, 7.982, 21.051], [4.002, 3.98, 21.051], [2.0, 1.982, 21.082], [2.0, 5.983, 21.082], [6.002, 1.981, 21.082], [6.002, 5.984, 21.082]]}, "structure_relaxed_in_r2scan": {"lattice_angstrom": [[8.004, 0.0, 0.0], [0.0, 8.004, 0.0], [-2.005, -2.024, 38.15]], "species": ["Pt", "Pt", "Pt", "Pt", "Pt", "Pt", "Pt", "Pt", "Sc", "Sc", "Sc", "Sc", "Pt", "Pt", "Pt", "Pt", "P", "P", "P", "P", "In", "In", "In", "In", "P", "P", "P", "P", "Ga", "Ga", "Ga", "Ga", "P", "P", "P", "P", "In", "In", "In", "In", "P", "P", "P", "P", "Ga", "Ga", "Ga", "Ga", "P", "P", "P", "P", "In", "In", "In", "In", "P", "P", "P", "P", "Ga", "Ga", "Ga", "Ga", "P", "P", "P", "P", "In", "In", "In", "In", "P", "P", "P", "P", "Ga", "Ga", "Ga", "Ga", "P", "P", "P", "P", "Pt", "Pt", "Pt", "Pt", "Sc", "Sc", "Sc", "Sc", "Pt", "Pt", "Pt", "Pt", "Pt", "Pt", "Pt", "Pt", "Sc", "Sc", "Sc", "Sc", "Pt", "Pt", "Pt", "Pt", "Pt", "Pt", "Pt", "Pt", "Pt", "Pt", "Pt", "Pt", "Sc", "Sc", "Sc", "Sc", "Pt", "Pt", "Pt", "Pt"], "cartesian_positions_angstrom": [[0.003, 6.008, -15.111], [4.005, 2.006, -15.111], [0.003, 2.006, -15.111], [4.005, 6.008, -15.111], [6.006, 8.009, -15.061], [6.006, 4.007, -15.061], [2.004, 4.007, -15.061], [2.004, 8.009, -15.061], [6.006, 2.006, -13.273], [2.004, 6.008, -13.273], [6.006, 6.008, -13.273], [2.004, 2.006, -13.273], [0.004, 8.009, -13.041], [8.008, 4.007, -13.041], [4.006, 4.007, -13.041], [4.006, 8.009, -13.041], [2.005, 4.007, -11.514], [6.007, 8.009, -11.513], [2.005, 8.009, -11.514], [6.007, 4.007, -11.513], [2.004, 6.008, -9.892], [6.006, 2.006, -9.891], [2.004, 2.006, -9.892], [6.006, 6.008, -9.891], [0.002, 6.006, -8.342], [0.002, 2.004, -8.342], [4.004, 2.004, -8.342], [4.005, 6.006, -8.342], [0.002, 0.002, -7.03], [0.002, 4.005, -7.03], [4.004, 8.007, -7.03], [4.004, 4.005, -7.03], [6.005, 0.0, -5.717], [6.005, 4.003, -5.717], [2.003, 8.005, -5.717], [2.003, 4.003, -5.717], [6.003, 6.003, -4.164], [6.003, 2.001, -4.164], [2.001, 6.003, -4.164], [2.001, 2.001, -4.164], [8.004, 6.003, -2.616], [0.0, 2.001, -2.616], [4.002, 6.003, -2.616], [4.002, 2.001, -2.616], [0.0, 0.0, -1.308], [0.0, 4.002, -1.308], [4.002, 8.004, -1.308], [4.002, 4.002, -1.308], [6.003, 0.0, 0.0], [6.003, 4.002, 0.0], [2.001, 8.004, 0.0], [2.001, 4.002, 0.0], [6.003, 6.003, 1.549], [6.003, 2.001, 1.549], [2.001, 6.003, 1.549], [2.001, 2.001, 1.549], [8.004, 6.003, 3.098], [0.0, 2.001, 3.098], [4.002, 6.003, 3.098], [4.002, 2.001, 3.098], [0.0, 0.0, 4.406], [0.0, 4.002, 4.406], [4.002, 8.004, 4.406], [4.002, 4.002, 4.406], [6.003, -0.004, 5.719], [6.003, 3.998, 5.719], [2.001, 8.0, 5.719], [2.001, 3.998, 5.719], [2.0, 5.998, 7.275], [6.002, 5.998, 7.275], [2.0, 1.996, 7.275], [6.002, 1.996, 7.275], [8.003, 5.993, 8.828], [4.001, 5.993, 8.828], [4.001, 1.991, 8.828], [8.003, 1.991, 8.828], [8.003, 7.993, 10.119], [4.001, 7.993, 10.119], [8.003, 3.991, 10.119], [4.001, 3.991, 10.119], [6.002, 7.99, 11.509], [2.0, 7.99, 11.509], [2.0, 3.988, 11.509], [6.002, 3.988, 11.509], [6.002, 5.987, 13.037], [2.0, 1.985, 13.037], [2.0, 5.987, 13.037], [6.002, 1.985, 13.037], [8.003, 7.987, 13.292], [8.003, 3.985, 13.292], [4.001, 7.987, 13.292], [4.001, 3.985, 13.292], [2.0, 7.987, 15.068], [2.0, 3.985, 15.068], [6.002, 3.985, 15.068], [6.002, 7.987, 15.068], [4.001, 5.986, 15.121], [-0.001, 1.984, 15.121], [-0.001, 5.986, 15.121], [4.001, 1.984, 15.121], [-0.001, 7.986, 17.129], [-0.0, 3.984, 17.129], [4.002, 7.986, 17.129], [4.002, 3.984, 17.129], [2.001, 1.983, 17.09], [2.001, 5.985, 17.09], [6.002, 1.983, 17.09], [6.002, 5.985, 17.09], [-0.001, 1.982, 19.097], [-0.001, 5.984, 19.097], [4.001, 1.982, 19.097], [4.001, 5.984, 19.097], [2.0, 7.985, 19.07], [2.0, 3.983, 19.07], [6.002, 7.985, 19.07], [6.002, 3.983, 19.07], [-0.001, 7.986, 21.038], [-0.001, 3.984, 21.038], [4.001, 7.986, 21.038], [4.001, 3.984, 21.038], [2.001, 1.982, 21.074], [2.001, 5.984, 21.074], [6.002, 1.982, 21.074], [6.002, 5.984, 21.074]]}}], "notes_on_the_results": {"notes": ["in cell 1 the two interfaces together are rich in the semiconductor's anions, as the search could choose among a face's endings and add atoms; a real contact with fewer to draw on could have another barrier", "the search could add or remove atoms at the chemical potentials given, as if from a reservoir, and the interface energy includes what that gained; had the two crystals been their only source, with pure elements left over or the alloy's proportions shifted, the same cells would give 1.13 J/m², or less if those elements reacted in turn", "along (001) this ordered alloy is a stack of pure planes, and the search tried only three of each face's four endings, so which parent compound's layer meets the contact, and a surplus of up to a plane, may come from that limit or from only a slight preference"]}, "run_times": ["structure search with the learned potential PET-MAD, 3 runs (114 to 162 atoms): 590 to 666 s each on 16 vCPUs (AMD EPYC, Intel Xeon).", "r²SCAN relaxation in our DFT code (124 atoms): 78 s on 16 vCPUs (AMD EPYC).", "r²SCAN single point in our DFT code (124 atoms): 446 s on 16 vCPUs (AMD EPYC)."]}